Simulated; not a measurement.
{"formula": "Cu(C4H4N2)(SCN)", "space_group": "P2_1", "property": "one free layer's structure and bands, and the energy to peel it off the crystal", "method": {"name": "r²SCAN+rVV10, with HSE06 for the gap that is marked so", "program": "dft", "known_error": "In our tests its exfoliation energies lay within the wide scatter of measurements for three crystals and 35% under the one measurement for a fourth, the gaps of 11 monolayers were on average a fifth narrower than tunnelling spectra give on a substrate (which itself narrows them), and the ionisation energies of three dichalcogenides were within 0.15 eV of the usual values on a substrate, so that with the narrow gaps their affinities came out 0.4 to 0.6 eV too large, while wide-gap BN's ionisation energy was 1.5 eV too small. Those tests were all without HSE06."}, "notes": ["X lies along the layer's a, and Y along its b.", "The layer's values leave out spin–orbit coupling.", "The shortest contact between the crystal's layers is H–H.", "The layer was relaxed with about 14 Å of vacuum between its images, keeping its symmetry, and wasn't tested for distortions or unstable vibrations. Its cell is converged to about 0.3% by its stress, with any steps made between relaxations in fixed cells.", "The space group and the ground state are the bulk crystal's, as are the sizes of the errors in the later notes, though their warnings about the method hold for the layer too.", "The remaining notes are on the crystal's structure and ground state.", "r²SCAN+rVV10 puts Cu's and Ag's filled d levels too high, so such a compound's gap is typically 0.6 to 1.1 eV too narrow, and can close."], "caution": "Some of these results are doubtful; see the notes after them.", "structure": {"free_layer": {"layer_group_in_its_standard_setting": "p2_111", "cell": {"a": 3.705, "b": 10.511, "gamma": 90.0}, "columns": ["element", "x", "y", "height_Å"], "atoms": [["Cu", 0.1933, 0.5499, -0.51], ["Cu", 0.8067, 0.0499, 0.51], ["C", 0.8614, 0.6717, -4.168], ["C", 0.8573, 0.8042, -4.157], ["C", 0.0019, 0.8636, -3.051], ["C", 0.1374, 0.7864, -2.042], ["C", 0.2719, 0.2615, -0.76], ["C", 0.7281, 0.7615, 0.76], ["C", 0.8626, 0.2864, 2.042], ["C", 0.9981, 0.3636, 3.051], ["C", 0.1427, 0.3042, 4.157], ["C", 0.1386, 0.1717, 4.168], ["N", 0.9915, 0.6008, -3.182], ["N", 0.1277, 0.6591, -2.105], ["N", 0.2428, 0.3722, -0.697], ["N", 0.7572, 0.8722, 0.697], ["N", 0.8723, 0.1591, 2.105], ["N", 0.0085, 0.1008, 3.182], ["H", 0.7531, 0.6177, -5.0], ["H", 0.7432, 0.8572, -4.984], ["H", 0.0116, 0.9661, -2.939], ["H", 0.2564, 0.8256, -1.143], ["H", 0.7436, 0.3256, 1.143], ["H", 0.9884, 0.4661, 2.939], ["H", 0.2568, 0.3572, 4.984], ["H", 0.2469, 0.1177, 5.0], ["S", 0.3072, 0.1053, -0.8], ["S", 0.6928, 0.6053, 0.8]], "relaxed_in": "r²SCAN+rVV10"}, "bulk_crystal": {"cell": {"a": 3.695, "b": 10.457, "c": 8.198, "beta": 98.17}, "sites": [["Cu", "2a", 0.2016, 0, 0.0967], ["C", "2a", 0.1078, 0.8489, 0.5483], ["C", "2a", 0.194, 0.7192, 0.5462], ["C", "2a", 0.2881, 0.2895, 0.0848], ["C", "2a", 0.3052, 0.6728, 0.404], ["C", "2a", 0.3201, 0.7581, 0.2753], ["N", "2a", 0.1264, 0.928, 0.4229], ["N", "2a", 0.2335, 0.8818, 0.2854], ["N", "2a", 0.2443, 0.1789, 0.097], ["H", "2a", 0.019, 0.893, 0.6557], ["H", "2a", 0.1707, 0.6583, 0.6508], ["H", "2a", 0.3812, 0.5738, 0.3914], ["H", "2a", 0.403, 0.7285, 0.1595], ["S", "2a", 0.3452, 0.4447, 0.0697]], "relaxed_in": "r²SCAN+rVV10", "starting_structure": "a measured one from the Crystallography Open Database"}}, "values": {"exfoliation_energy_meV_per_Å2": 29.1, "exfoliation_energy_meV_per_atom": 40, "layer_band_gap_eV": 0.99, "layer_gap_is_direct": null, "layer_least_direct_gap_eV": 1.07, "layer_least_direct_gap_at": "Γ", "layer_band_gap_hse06_eV": 1.89, "layer_ionisation_energy_eV": 3.11, "layer_electron_affinity_eV": 2.12, "layer_magnetic_order": "none", "layer_thickness_between_outermost_nuclei_Å": 10.0, "layer_strain_when_freed_percent": {"least": 0.3, "greatest": 0.5}, "layer_spacing_in_the_crystal_Å": 8.12, "shortest_contact_between_layers_Å": 2.4}, "ground_state": {"method": "r²SCAN+rVV10", "program": "dft", "energy_above_hull_meV_per_atom": 309, "magnetic_order": "none"}, "notes_on_the_results": {"notes": ["The layer changes its shape when it's freed, with atoms moving by up to 0.9 Å.", "The layer's gap comes out indirect, with its valence top at Γ and its conduction bottom at X, but by under 0.1 eV, too little for the method to settle.", "In HSE06, by the DFT code, at the same positions and without spin–orbit coupling, the layer's gap is 1.89 eV, direct or nearly so. The crystal's gap in HSE06 is 2.50 eV."]}, "run_times": {"this_property": ["r²SCAN+rVV10 single point, 10 runs (28 atoms): from 8 s (72 k-points) to 19 s (27 k-points, cell with vacuum) on 16 vCPUs (AMD EPYC), summing to 2.0 min.", "r²SCAN+rVV10 relaxation in a fixed cell, 6 runs (28 atoms): from 23 s (72 k-points, 8 steps) to 49 s (18 k-points, cell with vacuum, 14 steps) on 16 vCPUs, summing to 3.1 min.", "r²SCAN+rVV10 single point with band energies, 2 runs (28 atoms, 27 k-points, cell with vacuum): 32 s (bands at 30 k-points) and 41 s (bands at 63 k-points) on 16 vCPUs (AMD EPYC).", "HSE06 single point with band energies (28 atoms, 10 k-points, bands at 2 k-points, cell with vacuum): 32 s on 32 vCPUs (AMD EPYC).", "HSE06 single point with band energies (28 atoms, 56 k-points, bands at 2 k-points): 62 s on 16 vCPUs (AMD EPYC).", "Together these used 2.3 vCPU-hours."]}}